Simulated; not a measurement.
{"formula": "Ce(SO4)2·4H2O", "space_group": "Fddd", "property": "lattice thermal conductivity", "of": {"temperature_K": 300}, "method": {"name": "the phonons' Boltzmann equation with three-phonon, four-phonon and isotope scattering, and wave-like tunnelling between branches, on forces from r²SCAN+rVV10", "program": "The DFT code, phono3py 4.13 and FourPhonon 1.3, with our own scripts for the force constants", "known_error": "In our tests near 300 K, some in PBEsol, crystals that were too anharmonic for this method or had imaginary modes came out at 0.3 to 4 times the measured value."}, "notes": ["The crystal is taken as perfectly ordered, and any mixing of its elements on one kind of site, as in a solid solution, would usually lower the conductivity, and greatly if their masses differ widely.", "An element's sites are numbered in the order in which the structure lists them.", "Wavevectors q are in the reciprocal axes of the conventional cell.", "The remaining notes are on the crystal's structure and ground state.", "The gap in r²SCAN+rVV10 is typically 20 to 30% too narrow, by our tests."], "caution": "Some of these results are doubtful; see the notes after them.", "structure": {"origin_choice": 2, "cell": {"a": 5.504, "b": 12.199, "c": 26.688}, "sites": [["Ce", "8a", 0.125, 0.125, 0.125], ["H", "32h", 0.0535, 0.0042, 0.3045], ["H", "32h", 0.1228, 0.3485, 0.9781], ["S", "16g", 0.125, 0.125, 0.4319], ["O", "32h", 0.0931, 0.3589, 0.7128], ["O", "32h", 0.0999, 0.0274, 0.8511], ["O", "32h", 0.1064, 0.3151, 0.3053]], "relaxed_in": "r²SCAN+rVV10", "starting_structure": "a calculated one from the Materials Project"}, "values": {"conductivity_W_per_m_K": null}, "ground_state": {"method": "r²SCAN+rVV10", "program": "dft", "energy_above_hull_meV_per_atom": 0, "magnetic_order": "none"}, "notes_on_the_results": {"notes": ["The conductivity isn't settled, since the calculation gives its phonons a mean width of 22.2% of their frequencies, counting none as over 100%, which is too wide for the method, whose limit is 8%. That width may be the method's error, since the crystal has stiff bonds, with phonons up to 3467 cm⁻¹, and where such bonds swing, as in a molecular ion, this method can overstate four-phonon scattering. Without four-phonon scattering, whose calculated rates are unsure once they are so high, the mean width would be 4.8%. The fitted force constants give no imaginary phonon.", "Much of the heat would pass by tunnelling between modes, which this method overestimates in a crystal of weakly bound layers, chains or molecules. The solution itself came to 1.36 W/(m K), as a mean over directions. That and the figures below may be far off, and count as no values. In our tests, crystals that were too anharmonic mostly came out at 0.4 to 0.9 times their measured conductivities, but CuI at 4 times. The force constants were fitted to the forces in 36 randomly displaced supercells, with Born charges found by perturbation theory with r²SCAN.", "By direction, the solution came to 1.17 W/(m K) along a, 1.60 along b and 1.32 along c. The lowest isn't settled, since much of it is tunnelling between modes, which this method overestimates across weakly bound layers or chains.", "The heat capacity is 2.32 MJ/(m³ K). In displacements as large as classical thermal motion's, the cubic forces are 17% of the harmonic ones. The strongest bonds set that figure, which says little of a loosely held atom. Over all the modes, most of which carry little heat, the phonons' widths are on average 22.2% of their frequencies, and would be 4.8% without four-phonon scattering. Four-phonon collisions make 54% of the scattering of those that carry the heat.", "Half of the heat is carried by phonons below 60 cm⁻¹, and nine tenths below 215, in a spectrum that reaches 3467 and whose widest gap runs from 1667 to 3257. Half is carried by free paths of over 2.2 nm, in modes that hold 1.1% of the heat capacity. Half is carried by phonons that are faster than 2.1 km/s, and half by those that live longer than 0.87 ps. These medians follow whichever modes still carry the heat, so more scattering can raise them.", "By frequency, in steps of 50 cm⁻¹ from zero, the shares of the heat are 45, 26, 10, 8, 4, 2, 0 and 1%, with 5% above 400. By branch, counted from the lowest at each wavevector, the first 6 carry 16, 14, 10, 15, 6 and 2%, and the other 132 together 36%.", "These are the 8 modes with the largest shares of the heat on this mesh of 180 wavevectors, each with its number of equivalent wavevectors, its frequency, speed and lifetime, and their joint share: branch 4 at q = (0, 0, 1/3), ×2, 25 cm⁻¹, 5.9 km/s, 9.6 ps, 6.3%; branch 1 at q = (1/5, 0, 1/3), ×4, 28 cm⁻¹, 2.7 km/s, 2.7 ps, 2.6%; branch 1 at q = (1/5, 0, 0), ×2, 22 cm⁻¹, 2.1 km/s, 6.7 ps, 2.5%; branch 2 at q = (0, 1/3, 1/3), ×4, 29 cm⁻¹, 2.9 km/s, 2.9 ps, 2.4%; branch 3 at q = (0, 1/3, 2/3), ×4, 40 cm⁻¹, 3.2 km/s, 2.8 ps, 2.3%; branch 4 at q = (0, 1/3, 1/3), ×4, 68 cm⁻¹, 6.2 km/s, 0.57 ps, 2.2%; branch 2 at q = (1/5, 0, 1/3), ×4, 40 cm⁻¹, 2.8 km/s, 2.0 ps, 2.2%; branch 2 at q = (1/5, 1/3, 1/3), ×8, 38 cm⁻¹, 2.2 km/s, 2.1 ps, 1.9%. The modes nearest Γ also stand for the longer waves that the mesh misses, so their shares, and those of the lowest frequencies, depend on the mesh. The four-phonon rates are sampled at random, so the lifetime and share of a mode that is scattered mostly that way can be far off.", "It would be 42% higher without four-phonon scattering, the same with one isotope of each element, and 2% higher by relaxation times. Tunnelling between modes gives 77% of it, or 1.0 W/(m K), which is left out of the shares of the heat above. In grains of 100 nm, whose walls scatter every phonon, it is 1.35 W/(m K), or 99% as much. That includes 1.0 W/(m K) of tunnelling, which was calculated again with the walls' scattering added to the modes' widths. Of the heat in those grains, tunnelling aside, half is carried below 63 cm⁻¹ and nine tenths below 217, and the lowest three branches carry 39%. Tunnelling isn't calculated again for the mean values without four-phonon scattering and with one isotope of each element, but is held at 1.0 W/(m K).", "By the fitted force constants, the lowest optical mode at Γ is 21 cm⁻¹, moving the atoms mostly along a, with 49% of its kinetic energy on O (20% on O3 and 15% on O1), 36% on Ce and 14% on S; and the lowest mode of the waves that double the cell, at the zone-boundary point q = (0, 0, 1), is 13 cm⁻¹, moving the atoms mostly along a, with 50% of its kinetic energy on O (19% on O3 and 16% on O1), 33% on Ce and 15% on S. Under 40 cm⁻¹ the fit can be off by tens of cm⁻¹, and can hide a weak instability. A mode can be low because its atoms are heavy, so these shares needn't show which atom is held most loosely.", "At 300 K its phonons are strongly damped. Heat then also shifts their frequencies, which is left out, and can change the value by a third or more. The widths and the four-phonon share may be too high, and the conductivity too low, since the crystal has stiff bonds, with phonons up to 3467 cm⁻¹, and where such bonds swing, as in a molecular ion, this method can overstate four-phonon scattering. Hydrogen's zero-point motion is large, and its effect on the force constants is left out. In our test, r²SCAN gave LiH 1.5 times its measured conductivity, and NaH 3 times a pressed pellet's.", "In its harmonic spectrum, by frozen waves, a mode at Γ or on the zone's boundary is too soft, beside the calculation's noise, to be sure of its frequency or that it's real."]}, "run_times": {"this_property": ["Drawing of randomly displaced supercells: 3 s on 4 vCPUs (AMD EPYC).", "r²SCAN+rVV10 single point, 40 runs: from 13 s (230 atoms, 2 k-points) to 62 s (230 atoms, 8 k-points) on 16 vCPUs (AMD EPYC), summing to 18 min.", "r²SCAN DFPT permittivity and Born charges with their ground state (46 atoms, 81 k-points, 160-point k-mesh for the field's response in a reduced basis): 11 min on 16 vCPUs (AMD EPYC).", "phono3py and FourPhonon, phonon Boltzmann transport with three-phonon scattering and randomly sampled four-phonon processes, after a fit of force constants to given forces (46 atoms, 180 three-phonon q-points): 18 min on 16 vCPUs (AMD EPYC).", "Together these used 13 vCPU-hours."]}}